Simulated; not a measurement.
{"formula": "Sc2(CN2)3", "space_group": "C2/m", "property": "Seebeck coefficient against doping and temperature", "of": {"carriers": "electrons"}, "method": {"name": "Boltzmann equation at a constant relaxation time, on r²SCAN's bands with spin–orbit coupling", "program": "The DFT code and BoltzTraP2 26.3.1", "known_error": "In our only tests with gaps over 1 eV in r²SCAN, on three oxides and TiCoSb, whose gaps reach 2.2 eV, it fell short of all 14 measured coefficients, typically by a third."}, "notes": ["BoltzTraP2 interpolated the bands from 557 k-points that symmetry leaves distinct, and misses further points near the edges by about 1 meV.", "Each mass is that of one parabolic band with as many electrons and the same conductivity or Seebeck coefficient.", "While one sign of carrier conducts, the coefficient depends on how the relaxation time changes with energy, and not on its length. The second set of values has scattering in proportion to the density of states, which in doped crystals missed measurements by more, nearly always falling short, and sometimes had the wrong sign.", "The highest power factor is sought among the dopings of 10¹⁷ to 10²¹ per cm³ that give the coefficient the carriers' own sign, and leave the Fermi level within 0.5 eV of the gap.", "Doping only moves the Fermi level in the static crystal's bands, which is crude at 10²¹ per cm³. Phonon drag and polarons are left out, and whether the crystal can be so doped or so heated isn't calculated.", "The remaining notes are on the crystal's structure and ground state.", "The gap in r²SCAN is typically 20 to 30% too narrow, by our tests."], "caution": "Some of these results are doubtful; see the notes after them.", "structure": {"cell": {"a": 13.624, "b": 3.507, "c": 5.061, "beta": 95.84}, "sites": [["Sc", "4i", 0.1331, 0, 0.5651], ["C", "2a", 0, 0, 0], ["C", "4i", 0.3287, 0, 0.9074], ["N", "4i", 0.0131, 0, 0.2424], ["N", "4i", 0.3087, 0, 0.6628], ["N", "4i", 0.3449, 0, 0.1455]], "relaxed_in": "r²SCAN", "starting_structure": "a calculated one from the Alexandria database"}, "values": {"net_doping_per_cm3": [1e+18, 1e+19, 1e+20, 1e+21], "seebeck_coefficient_microvolt_per_K": {"300 K": [-604, -406, -208, -42], "600 K": [-663, -465, -267, -80], "900 K": [-698, -500, -302, -109]}, "seebeck_coefficient_with_scattering_by_density_of_states_microvolt_per_K": {"300 K": [-598, -400, -204, -37], "600 K": [-656, -458, -260, -68], "900 K": [-685, -487, -288, -87]}, "seebeck_coefficient_by_axis_microvolt_per_K": {"best conducting": {"300 K": [-604, -406, -208, -42], "600 K": [-663, -464, -266, -79], "900 K": [-697, -499, -301, -108]}, "second": {"300 K": [-606, -407, -209, -42], "600 K": [-664, -466, -268, -78], "900 K": [-698, -499, -301, -107]}, "third": {"300 K": [-615, -416, -219, -53], "600 K": [-682, -484, -286, -107], "900 K": [-736, -538, -341, -164]}}, "conductivity_over_relaxation_time_1e18_per_ohm_m_s": {"300 K": [0.032, 0.32, 3.1, 29], "600 K": [0.031, 0.31, 3.0, 28], "900 K": [0.029, 0.29, 2.9, 27]}, "conductivity_over_relaxation_time_by_axis_1e18_per_ohm_m_s": {"best conducting": {"300 K": [0.083, 0.83, 8.3, 76], "600 K": [0.08, 0.8, 7.9, 73], "900 K": [0.076, 0.76, 7.5, 69]}, "second": {"300 K": [0.01, 0.1, 1.0, 9.7], "600 K": [0.01, 0.1, 1.0, 9.4], "900 K": [0.0096, 0.096, 0.96, 8.8]}, "third": {"300 K": [0.0015, 0.015, 0.16, 1.8], "600 K": [0.0016, 0.016, 0.17, 1.9], "900 K": [0.0018, 0.018, 0.18, 2.0]}}, "fermi_level_above_the_conduction_band_bottom_eV": {"300 K": [-0.13, -0.07, 0.0, 0.16], "600 K": [-0.3, -0.18, -0.05, 0.16], "900 K": [-0.48, -0.3, -0.11, 0.14]}, "conductivity_mass_in_electron_masses": {"300 K": [0.89, 0.89, 0.89, 0.97], "600 K": [0.92, 0.92, 0.93, 1.0], "900 K": [0.97, 0.97, 0.98, 1.1]}, "seebeck_mass_in_electron_masses": {"300 K": [2.4, 2.3, 2.2, 1.4], "600 K": [1.9, 1.9, 1.8, 1.4], "900 K": [1.6, 1.6, 1.6, 1.3]}, "highest_power_factor_over_relaxation_time_1e10_W_per_m_K2_s": {"300 K": 14, "600 K": 27, "900 K": 38}, "doping_at_that_power_factor_per_cm3": {"300 K": 2e+20, "600 K": 3e+20, "900 K": 4e+20}, "seebeck_coefficient_at_that_power_factor_microvolt_per_K": {"300 K": -169, "600 K": -172, "900 K": -174}, "gap_of_these_bands_eV": 2.06}, "ground_state": {"method": "r²SCAN", "program": "dft", "energy_above_hull_meV_per_atom": 66, "magnetic_order": "none"}, "notes_on_the_results": {"notes": ["The bands have a gap of 2.06 eV, against a gap of 2.06 eV without spin–orbit coupling.", "Within 0.3 eV of their bottom, the conduction bands have minima at the zone-boundary point k = (0.5, 0.5, 0) (one valley). Here k is in the reciprocal axes of the conventional cell. Valleys with a barrier of under 15 meV between them count as one.", "The values without an axis are for grains of all orientations side by side. In so low a symmetry the axes are the conductivity's principal ones, which are found anew at each doping and temperature. It can conduct under 5% as well along the third as it does at best, so the coefficient there is of little use.", "The remaining notes are on the crystal's structure and ground state.", "The crystal lies 66 meV per atom above another structure of this formula, one from the Materials Project in space group R-3c."]}, "run_times": {"this_property": ["r²SCAN+SOC single point with band energies, 3 runs (11 atoms, 80 k-points): from 11 s (bands at 104 k-points) to 19 s (bands at 236 k-points) on 16 vCPUs, summing to 45 s.", "BoltzTraP2, band interpolation and Boltzmann transport (11 atoms, 8 bands, 557 irreducible k-points): 7 s on 4 vCPUs (AMD EPYC).", "BoltzTraP2, band interpolation and search for valleys (11 atoms, 8 bands, 557 irreducible k-points): 5 s on 4 vCPUs (AMD EPYC).", "Together these used 13 vCPU-minutes."]}}